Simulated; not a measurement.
{"formula": "ZnSO4", "space_group": "Cmcm", "property": "elastic stiffness", "method": {"name": "r²SCAN, from the stresses under strains of about 1% with the atoms relaxed, at 0 K", "program": "dft", "known_error": "In our tests of r²SCAN on semiconductors and insulators without moments, the bulk modulus was typically 6% from the measured one (167 crystals), and the shear modulus 4%, mostly too high (57)."}, "notes": ["The constants are the independent ones, in Voigt's notation, with x along a and y in the plane of a and b.", "The first three moduli are a polycrystal's, as Hill's means of Reuss's and Voigt's bounds, and they give the sound speeds and the Debye temperature. The hydrostatic bulk modulus is a single crystal's, in the limit of zero pressure. The minimum conductivity is Cahill's estimate of what vibrations alone would carry in the same solid fully disordered, at high temperature, and isn't the crystal's.", "An elastically stable crystal can still have unstable vibrations.", "The remaining notes are on the crystal's structure and ground state.", "The gap in r²SCAN is typically 20 to 30% too narrow, by our tests."], "values": {"bulk_modulus_GPa": 79.1, "shear_modulus_GPa": 44.4, "young_modulus_GPa": 112, "poisson_ratio": 0.26, "elastically_stable": true, "elastic_constants_GPa": {"C11": 206, "C12": 63.5, "C13": 53.9, "C22": 139, "C23": 37.1, "C33": 101, "C44": 40.4, "C55": 44.8, "C66": 43.9}, "density_g_per_cm3": 4.03, "hydrostatic_bulk_modulus_GPa": 74.3, "bulk_modulus_bounds_GPa": [74.3, 83.9], "shear_modulus_bounds_GPa": [43.6, 45.3], "universal_anisotropy_index": 0.32, "bulk_over_shear_modulus": 1.78, "young_moduli_along_x_y_z_GPa": [162, 115, 83.5], "linear_compressibilities_along_x_y_z_per_TPa": [1.52, 4.52, 7.42], "longitudinal_sound_speed_km_per_s": 5.86, "transverse_sound_speed_km_per_s": 3.32, "mean_sound_speed_km_per_s": 3.69, "debye_temperature_K": 493, "minimum_lattice_thermal_conductivity_W_per_m_K": 1.4}, "measured": ["Measured on ZnSO4 (zinkosite, Pnma): density 3.883 g/cm³ (298 K).", "Measured on ZnSO4 (Pnma): density 3.8 g/cm³."], "structure": {"cell": {"a": 5.22, "b": 7.867, "c": 6.483}, "sites": [["Zn", "4a", 0, 0, 0], ["S", "4c", 0, 0.3501, 0.25], ["O", "8f", 0, 0.2488, 0.0612], ["O", "8g", 0.2328, 0.4621, 0.25]], "relaxed_in": "r²SCAN", "starting_structure": "a calculated one from the Alexandria database"}, "ground_state": {"method": "r²SCAN", "program": "dft", "energy_above_hull_meV_per_atom": 0, "magnetic_order": "none"}, "run_times": {"this_property": ["r²SCAN relaxation in a fixed cell for the elastic constants, 6 runs (12 atoms, 144 k-points): from 5 s to 10 s (both of those: 6 steps) on 16 vCPUs, summing to 47 s.", "r²SCAN relaxation in a fixed cell for the elastic constants (12 atoms, 144 k-points, 2 steps): 14 s on 4 vCPUs (Intel Xeon).", "Together these used 13 vCPU-minutes."]}}